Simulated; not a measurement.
{"formula": "Sc3Ru2Sn", "space_group": "P4/mmm", "property": "Bader charges", "method": {"name": "r²SCAN, with Bader's analysis of the density", "program": "our DFT code", "known_error": "In our tests on over 100 crystals, our DFT code's and VASP's mean charges of an element differed by 0.01 e in the median, and by about 0.3 e at most, in perchlorates, where our DFT code's match a calculation with all the electrons."}, "notes": ["Sites are numbered by element in the order of the structure's list, and are given only where an element's atoms differ by 0.05 e or more.", "A Bader charge is not an oxidation state: in a salt it's usually smaller, and in an alloy it also counts how the atoms share the space.", "Our own script averages the atoms' charges, and gives any maximum of the density on a bond between two like atoms of a non-metal or metalloid to those atoms.", "Electrons between the atoms, as in an electride, count as an atom's unless the density has a maximum there.", "The values leave out spin–orbit coupling."], "values": {"mean_charges_e": {"Sc": 1.47, "Ru": -1.67, "Sn": -1.07}, "charges_of_unlike_sites_e": {"Sc1": 1.53, "Sc2": 1.44}, "mean_basin_volumes_Å3": {"Sc": 10.7, "Ru": 24.4, "Sn": 28.3}}, "structure": {"cell": {"a": 3.325, "c": 9.876}, "sites": [["Sc", "1a", 0, 0, 0], ["Sc", "2g", 0, 0, 0.304], ["Ru", "2h", 0.5, 0.5, 0.1624], ["Sn", "1d", 0.5, 0.5, 0.5]], "relaxed_in": "r²SCAN", "starting_structure": "a calculated one from the Open Quantum Materials Database"}, "ground_state": {"method": "r²SCAN", "program": "our DFT code", "energy_above_hull_meV_per_atom": 2, "magnetic_order": "none"}, "run_times": {"this_property": ["Our DFT code, r²SCAN single point with Bader charges (6 atoms, 864 k-points): 18 s on 4 vCPUs (AMD EPYC)."]}}